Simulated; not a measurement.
{"formula": "PtTi6N4", "space_group": "Cmcm", "property": "relaxed structure and formation energy", "method": {"name": "r²SCAN", "program": "dft", "known_error": "On compounds other than oxides and halides in our tests, it missed measured formation enthalpies by 0.06 eV per atom and volumes by 1.6% on average. Its competing phases and elements may have used any of our builds. Put on one zero, their energies agreed within 0.13 meV per atom in nine of ten, but about one magnetic run in fifty ended in another state."}, "notes": ["A learned potential took the relaxation's first steps, and DFT finished it. No distortion of lower symmetry was looked for, except any that an order of spins or orbitals brings, so the crystal may be unstable against one.", "The values with spin–orbit coupling rest on a further run, with no atom moved. All the others leave it out.", "The hull is built from a list of measured and predicted phases of these elements, in the same method. Most of those were relaxed by a learned potential and then loosely by DFT, which in a few left the potential's cell as it was.", "In our tests the cohesive energies of 22 transition metals missed by 0.4 eV per atom on average, and a compound carries its elements' errors in proportion.", "The states at the Fermi level are averaged over about 0.1 eV.", "A label such as Ti1 counts that element's sites, in the structure's order.", "The formation energy is relative to fcc Pt, ω-Ti (lower in r²SCAN than its usual form) and N₂ molecules.", "Our list of phases has no other structure of this formula, so none was compared."], "structure": {"cell": {"a": 3.044, "b": 10.289, "c": 16.014}, "sites": [["Pt", "4c", 0, 0.1637, 0.25], ["Ti", "4a", 0, 0, 0], ["Ti", "4c", 0, 0.8605, 0.25], ["Ti", "8f", 0, 0.2784, 0.0778], ["Ti", "8f", 0, 0.4639, 0.6467], ["N", "8f", 0, 0.0935, 0.6201], ["N", "8f", 0, 0.3626, 0.5391]], "relaxed_in": "r²SCAN", "before_relaxation": {"source": "a calculated one from the Alexandria database", "space_group": "Cmcm", "cell": {"a": 3.062, "b": 10.337, "c": 16.094}, "sites": [["Pt", "4c", 0, 0.1637, 0.25], ["Ti", "4a", 0, 0, 0], ["Ti", "4c", 0, 0.8602, 0.25], ["Ti", "8f", 0, 0.2786, 0.0775], ["Ti", "8f", 0, 0.4642, 0.6461], ["N", "8f", 0, 0.0938, 0.6203], ["N", "8f", 0, 0.3622, 0.5393]]}}, "values": {"formation_energy_eV_per_atom": -1.659, "energy_above_hull_meV_per_atom": 23, "cohesive_energy_eV_per_atom": 6.47, "band_gap_eV": 0.0, "states_at_fermi_level_per_eV_per_atom": 0.45, "unenhanced_sommerfeld_coefficient_mJ_per_K2_per_mol_of_atoms": 1.07, "density_g_per_cm3": 7.13, "volume_Å3_per_atom": 11.4, "magnetic_order": "none", "formation_energy_with_spin_orbit_eV_per_atom": -1.659, "band_gap_with_spin_orbit_eV": 0.0, "states_at_fermi_level_with_spin_orbit_per_eV_per_atom": 0.45, "dimensions_of_bonding": 3, "is_polar": false, "nearest_neighbours_Å": {"Ti–N": 2.01, "Pt–Ti": 2.53}, "neighbours": {"Pt": "9 Ti (6 at 2.53 to 2.60 and 3 at 3.00 to 3.12 Å) and 2 Pt at 3.04 Å", "Ti1": "6 N (2 at 2.15 and 4 at 2.17 Å) and 12 Ti at 2.82 to 3.12 Å [TiN₆ octahedron]", "Ti2": "2 N at 2.13 Å (154° apart), 3 Pt (2 at 2.53 and 1 at 3.12 Å) and 10 Ti (4 at 2.88, 2 at 3.04 and 4 at 3.26 Å)", "Ti3": "5 N (1 at 2.06, 2 at 2.12 and 2 at 2.19 Å), 12 Ti at 2.87 to 3.26 Å and 1 Pt at 3.00 Å", "Ti4": "3 N (1 at 2.01 and 2 at 2.07 Å), 2 Pt at 2.60 Å and 10 Ti at 2.82 to 3.31 Å", "N1 and N2": "6 Ti at 2.01 to 2.19 Å"}, "lowest_mixture_of_other_formulas": [{"formula": "Ti6N5", "space_group": "C2/m", "share_of_atoms": 0.75, "formation_energy_eV_per_atom": -1.854, "structure_is_from": "Alexandria"}, {"formula": "TiPt", "space_group": "P2_1/m", "share_of_atoms": 0.136, "formation_energy_eV_per_atom": -1.005, "structure_is_by_analogy": true}, {"formula": "Ti3PtN", "space_group": "R-3c", "share_of_atoms": 0.114, "formation_energy_eV_per_atom": -1.358, "structure_is_from": "Alexandria"}], "energy_above_that_mixture_meV_per_atom": 23}, "notes_on_the_results": {"notes": ["Through its 2 to 6 N, each Ti shares edges with 0 to 12 Ti, and corners with 6 to 10 Ti (Ti–N–Ti 87 to 179°). That count leaves out Pt.", "No lower state came from starting with parallel or opposed spins."]}, "run_times": {"relaxation_and_ground_state": ["The learned potential PET-MAD, first guess at the structure, which DFT may not use (22 atoms): 12 s on 4 vCPUs (AMD EPYC).", "r²SCAN single point, 2 runs (22 atoms): 13 s (160 k-points, light settings) and 21 s (40 k-points, spin-polarised) on 4 vCPUs (AMD EPYC).", "r²SCAN single point, 10 runs: from 14 s (22 atoms, 160 k-points, spin-polarised, light settings) to 39 s (44 atoms, 80 k-points, spin-polarised, light settings) on 16 vCPUs (AMD EPYC), summing to 3.9 min.", "r²SCAN relaxation (22 atoms, 160 k-points, 6 steps): 23 s on 16 vCPUs (AMD EPYC).", "r²SCAN single point with band energies (22 atoms, 216 k-points, bands at 188 k-points): 26 s on 16 vCPUs (AMD EPYC).", "r²SCAN single point with density of states (22 atoms, 90 k-points, 720-point k-mesh for the density of states): 19 s on 16 vCPUs (AMD EPYC).", "r²SCAN+SOC single point with density of states (22 atoms, 90 k-points, 720-point k-mesh for the density of states): 67 s on 16 vCPUs (AMD EPYC).", "Together these used 1.7 vCPU-hours."]}}